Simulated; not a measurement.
{"step": "SiHCl3* → SiCl3* + H*", "covered_by": "O*, 15 in the cell, or 12.1 a nm²", "face": "tetragonal MoSi₂(112)", "about": "Part of a network of reactions for the thermal atomic layer deposition of MoSi2 on itself. The slab was cut from the crystal at rev-vdW-DF2's lattice (a = 3.215, c = 7.867 Å), and is 8.3 Å thick, with its lowest 57% of atoms held and Si outermost. In rev-vdW-DF2 it had the lowest surface energy of 19 endings of 9 low-index faces that aren't polar, each in its smallest cell, at chemical potentials midway between those of the film's equilibria with its two neighbouring solids. In rev-vdW-DF2's tests of this slab with Cl, CO and an adatom, a finer k-mesh than the energies' moved an energy of adsorption by up to 0.02 eV (1.8%), a wider cell (where the site was the same) by 0.03 eV (2.3%), and more held layers by 0.09 eV (7.4%), where the percentages are of those energies' mean size. Its outer atoms shift off their symmetric places, in patterns that lie within 0.02 eV a cell of one another. The film is taken to be this form of the crystal, though it may grow in another, or be amorphous.", "method": "Plane-wave PAW DFT in our DFT code. rev-vdW-DF2 made the structures and vibrations, from starts that learned potentials proposed, and r²SCAN+rVV10, optB88-vdW and RPBE are single points on those structures. optB88-vdW is close kin to rev-vdW-DF2, so their agreement shows little. RPBE has no dispersion, so it binds large fragments too weakly, to the slab and to each other. A star marks what is adsorbed. Energies are electronic, with no zero-point energy unless they say so. PET-MAD ran with D3 dispersion. The slab is Mo24Si60, with its lowest 48 atoms held, in a cell of 1.24 nm² by 25 Å, with a dipole correction. Its k-mesh is 2×2 shifted for structures and 3×3 for energies, which are extrapolated from a Gaussian smearing of 0.2 eV. Each energy had a search for lower electronic states. rev-vdW-DF2's also tested for a magnet, and the other methods have spin only where it found one. In a bond or a structure the slab's atoms are marked (s) and the layer's (l), and z is from the slab's highest atom under the layer alone. Atoms count as bonded within 1.22 times the sum of their covalent radii plus 0.1 Å, and hollows of different stacking aren't told apart. Wavenumbers are with the slab held still, so by the reduced mass the stretch of a bond to one of its atoms is too low, by up to about half where that atom is much the lighter. The layer is held still too, so the stretch of a heavy atom's bond to one of its light atoms can be several times too low. The layer's copies are spectators, and whatever the equation names is added to them. Every structure has that same count, which stay whole on the slab but are arranged anew, and its energy is taken against the layer alone, as its own search arranged it, which needn't be the lowest way. What is added can squeeze the spectators into the rest of a small cell, which can cost more than on a wide face at this coverage. Only a metal atom that is added, bare or in a complex, may bond to spectators, and not if one of its ligands is their like. Any other bond to one counts as another species, and so as another step. Whether such a layer would form, or last at a process's temperature, isn't tested here. Each reactant and product is at its lowest found, in a cell of its own with the whole layer. But SiHCl3* was sought by landing the free molecule, so a lower form may lie behind a barrier. A path may pass through such a form, and the values still count from the given one.", "the_layer_alone_in_rev-vdW-DF2": {"copies_by_their_bonds": {"O to 2 Si": 9, "O to 1 Mo and 2 Si": 6}, "it_rebuilds_the_face": "It moves atoms of the slab by up to about 1.5 Å."}, "search": "The learned potential PET-MAD began 18 scans and 40 guesses with the bonds half made, tried tops in 96 further arrangements of the spectators, and refined the lowest. DFT tried 1 of its lowest paths, and a lower one may exist. Moves between sites, of the spectators too, are taken to be faster than the step.", "known_errors": ["Against 15 barriers of small molecules on Ru, Rh, Ir and NiAl, derived from measurements (three are those of functionals that match molecular beams, one of them RPBE), the mean absolute error was 0.41 eV (46% of the mean size) in rev-vdW-DF2, 0.50 (55%) in r²SCAN+rVV10, 0.35 (39%) in optB88-vdW and 0.16 (18%) in RPBE. On average rev-vdW-DF2 put the 7 from the gas 0.56 eV (77%) too low, the 5 splittings on the surface 0.29 eV (31%) too low and the 3 recombinations 0.28 eV (22%) too high. In rev-vdW-DF2, 29 differences between them of over 0.2 eV (0.87 on average) were 58% off, and 86% had the right sign. So rev-vdW-DF2 missed our pass mark (0.2 eV and 25%, with differences under 50% off and 85% right in sign). RPBE met it. Trends between faces are barely tested. No measured case had a halogen, a precursor or a large ligand, or was on Mo or a silicide.", "That check is of clean faces. Among spectators only two values were checked, water's binding among O on Ru and CO's barrier to burning among O on Rh (with 0.44 of a layer, against the measured 0.5), and the mean absolute error was 0.18 eV (20% of the mean size) in rev-vdW-DF2, 0.33 (37%) in r²SCAN+rVV10, 0.18 (21%) in optB88-vdW and 0.27 (30%) in RPBE. These are too few for a pass.", "A lower arrangement may exist. A fragment that is no step's reactant has seldom had such a start.", "Of 161 random states and tops on covered faces, a search twice as long from another seed found one lower by over 0.1 eV for 29 (18%), by 1.12 eV at most, and only a higher one for 25. It found one for 1 of the 2 that had none.", "In 14 random cases with no spin in the narrower cells, VASP's r²SCAN+rVV10 gave the saddles' heights over their two ends within 0.008 eV of this program's on average (1.0% of their mean size), and 0.04 eV at worst."], "outcome": "On the lowest proposed path DFT couldn't converge this step's saddle, so the barrier is only an estimate, which may be too high or too low. The top is no stationary point: DFT relaxed it with its reacting coordinates held where PET-MAD's path was highest, and with springs on any other bond within the adsorbate that was about to part. Its distances from the slab were held too, as a first relaxation slid away from that point or was otherwise unsound. ", "top_above_the_reactants_eV": {"clean": {"rev-vdW-DF2": 0.5, "r²SCAN+rVV10": 0.59, "optB88-vdW": 0.55, "RPBE": 0.67}}, "top_above_the_free_molecule_eV": {"clean": {"rev-vdW-DF2": 0.1, "r²SCAN+rVV10": 0.18, "optB88-vdW": 0.05, "RPBE": 0.9}}, "top_above_the_products_eV": {"clean": {"rev-vdW-DF2": 1.72, "r²SCAN+rVV10": 1.95, "optB88-vdW": 1.76, "RPBE": 1.86}}, "reaction_energy_eV": {"covered": {"rev-vdW-DF2": -0.36, "r²SCAN+rVV10": -0.52, "optB88-vdW": -0.28, "RPBE": -0.19, "range": "0.33 eV, 98% of their mean size (0.24 eV without RPBE)", "signs": "agree"}, "clean": {"rev-vdW-DF2": -1.22, "r²SCAN+rVV10": -1.36, "optB88-vdW": -1.21, "RPBE": -1.19}}, "in_rev-vdW-DF2": {"apart": {"SiHCl3*": "Cl to 1 Si", "SiCl3*": "Si to 1 Si; Cl to 1 Si", "H*": "H to 1 Mo and 1 Si"}, "at_the_top": {"bonds_to_the_slab_Å": {"H3–Si(s)": [1.82]}, "own_bonds_Å": {"Cl1–Si2": 2.05, "Si2–H3": 1.64, "Si2–Cl4": 2.11, "Si2–Cl5": 2.04}, "bader_charge_e": -0.14, "bader_charges_e": {"Cl1": -0.7, "Si2": 2.49, "H3": -0.57, "Cl4": -0.68, "Cl5": -0.69}, "work_function_eV": {"the_layer_alone": 5.82, "with_it": 5.77}, "wavenumbers_cm-1": "80i 33 56 68 115 124 153 187 228 388 497 565 681 1002 1260", "to_the_nearest_spectators_Å": ["Si2–O(l) 3.11", "Cl5–O(l) 3.18", "Cl1–O(l) 3.22"], "structure_Å": "Cl1 0.00 0.00 3.03; Si2 -1.54 -0.74 1.89; H3 -0.58 -1.43 0.76; Cl4 -2.94 0.83 2.01; Cl5 -2.46 -2.25 2.91; Si(s) 0.87 -1.02 -0.28; O(l) 0.10 0.49 -0.46; O(l) -0.90 -3.91 0.69; O(l) 2.13 -0.51 0.66"}}, "notes": ["SiHCl3* is bound differently on the clean face (no bond to the slab), so the two faces' values are of unlike states.", "In RPBE the reactant lies above the free molecule at this structure, so barriers and rates from that state mean little there."], "doubts": ["Some of these results are doubtful; see the notes after them."], "notes_on_the_results": {"doubts": ["In rev-vdW-DF2 1 of 5 starts of SiCl3* on the clean face didn't stay as they were. The lowest of those became SiCl2* + Cl*, 0.23 eV below the given state, which may be short-lived.", "The top, with the layer, moves an atom of the slab by about 1.47 Å, so it doesn't simply lie on the face as that was cut."]}, "run_times": ["a search for a fragment's layers with the learned potential PET-MAD (105 atoms): 2,355 s on 16 vCPUs (AMD EPYC).", "anneals by molecular dynamics, and relaxations with a learned potential, and not DFT (99 atoms): 109 s on one shared H100.", "relaxations with a learned potential, and not DFT (99 atoms): 1 s on one shared H100.", "rev-vdW-DF2 relaxation of a slab in our DFT code, 5 runs (99 atoms): 56 to 125 s each on 16 vCPUs (AMD EPYC).", "rev-vdW-DF2 single point on a slab in our DFT code, with a search for lower electronic states, 3 runs (99 to 104 atoms): 24 to 335 s each on 16 vCPUs (AMD EPYC, Intel Xeon).", "a search for a fragment's poses with the learned potential PET-MAD (89 atoms): 430 s on 16 vCPUs (AMD EPYC).", "a search for a step's saddles with the learned potential PET-MAD, 2 runs (89 to 104 atoms): 1,143 to 2,813 s each on 16 vCPUs (AMD EPYC, Intel Xeon).", "a search for a fragment's poses among spectators with the learned potential PET-MAD (104 atoms): 428 s on 16 vCPUs (AMD EPYC).", "rev-vdW-DF2 search for a saddle and its ends in our DFT code, with the learned potential PET-MAD choosing the steps, 2 runs (104 atoms): 6,272 to 9,851 s each on 16 vCPUs (Intel Xeon).", "r²SCAN+rVV10 single point on a slab in our DFT code, with a search for lower electronic states, 2 runs (99 to 104 atoms): 107 to 122 s each on 16 vCPUs (AMD EPYC).", "optB88-vdW single point on a slab in our DFT code, with a search for lower electronic states, 2 runs (99 to 104 atoms): 39 to 45 s each on 16 vCPUs (AMD EPYC).", "RPBE single point on a slab in our DFT code, with a search for lower electronic states, 2 runs (99 to 104 atoms): 28 to 38 s each on 16 vCPUs (AMD EPYC).", "rev-vdW-DF2 relaxation of a held top in our DFT code, with the learned potential PET-MAD choosing the steps (104 atoms): 88 s on 16 vCPUs (AMD EPYC).", "rev-vdW-DF2 force constants of an adsorbate by finite differences in our DFT code (104 atoms): 368 s on 16 vCPUs (AMD EPYC)."]}